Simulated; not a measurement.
{"formula": "EuGa2I6", "space_group": "R3", "property": "refractive index and optical absorption", "method": {"name": "r²SCAN+rVV10 by independent particles, moved to HSE06's gap, without excitons, local fields, phonons or spin–orbit coupling", "program": "dft", "known_error": "We have no test on magnets, and in our tests on 54 other crystals with direct gaps over 1.2 eV, it missed the refractive index measured below the gap by 3% on average."}, "notes": ["Spin–orbit coupling, which is left out, narrows the band gap by an estimated 0.27 eV, and may move the onsets by as much.", "The onsets share the error of HSE06's gap. In our tests on three rock-salt chalcogenides of divalent europium, HSE06's gap was 1 to 1.5 eV narrower than the measured one, and we have no test on its other compounds.", "Coordinates of k are in the reciprocal axes of the conventional cell.", "The remaining notes are on the crystal's structure and ground state.", "r²SCAN can make the volume of a compound of divalent Eu 5% too small.", "r²SCAN puts europium's filled 4f states too high, so the real gap may be much wider than r²SCAN's.", "With spin–orbit coupling a gap in r²SCAN+rVV10 is usually too narrow, so it needn't be nearer the real one than the gap without.", "r²SCAN+rVV10 can choose the wrong magnetic order, or give one to a crystal that really has none."], "caution": "Some of these results are doubtful; see the notes after them.", "values": {"refractive_index_at_long_wavelengths": 1.98, "electronic_permittivity": 3.94, "refractive_index_at_589_nm": 2.05, "refractive_index_at_589_nm_by_polarisation": {"across c": 2.07, "along c": 2.0}, "birefringence_at_long_wavelengths": 0.064, "birefringence_at_589_nm": 0.07, "abbe_number": 19, "onset_of_direct_absorption_at_1_per_μm_eV": 3.07, "onset_above_band_gap_eV": 0.07, "onset_of_direct_absorption_at_10_per_μm_eV": 4.93, "direct_absorption_at_589_nm_per_μm": 0, "efficiency_of_an_ideal_solar_cell_0.5_μm_thick_by_direct_absorption_percent": 3.5}, "structure": {"cell": {"a": 7.418, "c": 23.155}, "sites": [["Eu", "3a", 0, 0, 0], ["Ga", "3a", 0, 0, 0.2811], ["Ga", "3a", 0, 0, 0.3843], ["I", "9b", 0.0023, 0.3383, 0.0909], ["I", "9b", 0.0036, 0.6673, 0.9081]], "relaxed_in": "r²SCAN+rVV10", "starting_structure": "a guess, made by putting other elements into another crystal's structure, and relaxing or resizing it with learned potentials"}, "ground_state": {"method": "r²SCAN+rVV10", "program": "dft", "energy_above_hull_meV_per_atom": 0, "magnetic_order": "ferromagnetic", "kind_of_order_is_decided_in_this_method": false}, "notes_on_the_results": {"notes": ["Every transition is moved up by 1.98 eV, which makes the least direct gap 3.05 eV, as in HSE06. The band gap in HSE06 is 3.00 eV, and without a phonon or the flip of a spin nothing is absorbed between the two.", "The transition across r²SCAN+rVV10's least direct gap, at a point near k = (0.33, 0.34, 0.29), is weak: its Kane energy 2|p|²/m is 0.03 eV, as a mean over polarisations (0.04 across c and 0.01 along c). That is summed over the 7 transitions within about 0.03 eV of the lowest. The first transition at that point whose mean Kane energy is 1 eV or more lies 1.91 eV higher.", "Some polarisation reaches 1 per μm at 3.06 eV, and at 3.16 eV all of them do, a spread of 0.10 eV. By axis, it is first reached at 3.06 eV across c and 3.16 eV along c.", "Up to 10 eV, the mean ε₂, smoothed by 0.1 eV, has 7 peaks, of which the lowest in energy and the most prominent are 0.55 at 3.3 eV, 2.7 at 5.1 eV, 6.4 at 6.7 eV and 6.1 at 7.7 eV.", "Sunlight (AM1.5G) offers 1.9 mA/cm² above the band gap of 3.00 eV, of which a film 500 nm thick on a mirror, with no reflection at its front, absorbs 1.4. With only the radiative loss of a perfect absorber with that gap, a film's efficiency would be 3.5%. That is as uncertain as the absorption near the edge.", "The shift exceeds the gap that it corrects, so the strength of the absorption near the edge is uncertain. Where that absorption is strong, the index is uncertain too, even at long wavelengths. In a magnet one shift for all transitions is crude, and those within an ion's own shell, which colour many such crystals, are missing. Local fields would lower the index and the absorption most for light polarised perpendicular to its layers. In our tests on four layered semiconductors, that index less the one within the layers was 0.2 to 0.6 too high, so a large birefringence may be half the real one, and a small one many times too small or of the wrong sign. If p, d or f levels of I form a band edge, spin–orbit coupling mixes them, which can brighten a weak or forbidden transition, though not one that parity forbids, and can shrink the spread between polarisations. r²SCAN+rVV10 misplaces the f levels of Eu, so the transitions from or to them are unreliable.", "The remaining notes are on the crystal's structure and ground state.", "The magnetic order is undecided, since the lowest states are too close to rank with confidence. The spins lie 7.4 Å or more apart and hardly couple, so they would be paramagnetic at all but the lowest temperatures."]}, "run_times": {"this_property": ["HSE06 single point with band energies (9 atoms, 25 k-points, bands at 6 k-points, spin-polarised): 80 s on 16 vCPUs (Intel Xeon).", "r²SCAN+rVV10 single point with independent-particle optics (9 atoms, 128 k-points, 150 bands, k·p interpolation between the k-points, spin-polarised): 1.8 min on 16 vCPUs (Intel Xeon).", "r²SCAN+rVV10 single point with independent-particle optics (9 atoms, 128 k-points, 1 k-point for the optics, 29 empty bands, spin-polarised): 93 s on 16 vCPUs (Intel Xeon).", "Together these used 74 vCPU-minutes."]}}